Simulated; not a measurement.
{"material": "amorphous Zr₀.₈Nb₀.₂O₂.₁ on GaN", "family": "amorphous insulators on GaN and silicon carbide", "design": {"channel": "GaN", "host": "Zr", "guest": "Nb", "share": 0.2, "nitrogen": 0}, "what": "one periodic stack of amorphous Zr₀.₈Nb₀.₂O₂.₁ and GaN(0001), with two interfaces", "formula": "Ga120Nb6Zr24H18N120O72", "method": "Quenched from the melt with the learned potential PET-MAD, and partly relaxed in r²SCAN with the channel's inner planes held. The barriers use this stack's line-up, HSE06 edges for the channel, and dielectric-dependent PBE0 edges for the vibrating glass. The channel is two mirrored halves, whose backs are capped with hydrogen and face each other across a gap.", "check_against_measurements": {"summary": "Barriers for holes were compared with 18 photoemission values from three groups, mostly of simple oxides on GaN. A change of insulator within one group's values was 0.63 eV off, against 1.03 eV for predicting no change, but among the metal oxides alone it was hardly better than predicting no change. Barriers for electrons failed the same check (1.6 eV off, no better than no change), and oxynitrides, the interface's own dipole and the other properties are unchecked.", "properties": {"barrier for holes": {"bar": "missed, with an error in a change of 0.63 eV, where 0.5 was allowed and predicting no change gives 1.03", "least_change_taken_as_resolved": "0.65 eV"}}, "failed": {"barrier for electrons": "an error in a change of 1.63 eV, against a bar of 0.50 and 1.60 for predicting no change"}}, "known_limit": "Against 12 measured cases on GaN and SiC, ten of this method's conduction edges were within about 0.8 eV, as often high as low. MgO's was about 3 eV too low, and that of an oxide of Al and Ti 1.5 eV too high. So a change in the barrier for electrons between insulators was no better than predicting none.", "caveats": ["By our own rule, a cell is partly crystallised if its cations' strongest Bragg peak is over half a perfect crystal's. Glassy ones have 0.15 to 0.4 of it, and some lie between.", "The hybrid's gaps of these glasses can miss those of real films by about 2 eV either way. Silica's is 9.9 eV against a measured 8.9 (Afanas'ev and Stesmans, 2000), and MgO's barriers on GaN are 2.3 eV for holes and 0.1 for electrons, against a measured 1.2 and 2.8 (Supardan and colleagues, 2019)."], "against_photoemission": "This very pair wasn't compared. In the check's ZrO₂ on GaN, the insulator's conduction edge over the channel's valence edge is 0.32 eV below one group's measured value, and the barrier for holes is 0.75 eV above one group's measured value. This design may miss by another amount.", "quench_ps": 13.8, "partly_crystallised": false, "strongest_bragg_peak_of_the_cations": 0.342, "barriers_ev": {"electrons": 0.796, "holes": 1.318}, "r2scan_gap_at_one_k_point_ev": 2.258, "largest_force_left_ev_angstrom": 0.117, "structure_from_learned_potential": {"lattice_angstrom": [[9.567, 5.524, 0.0], [-9.567, 5.524, 0.0], [0.0, 0.0, 44.643]], "sites_fractional": [["Ga", 0.0018, 0.5029, 0.6283], ["Ga", 0.1674, 0.8315, 0.629], ["Ga", 0.0002, 0.0017, 0.6296], ["Ga", 0.1698, 0.3327, 0.6292], ["Ga", 0.336, 0.6699, 0.6307], ["Ga", 0.331, 0.1631, 0.6282], ["Ga", 0.499, 0.4983, 0.6281], ["Ga", 0.6666, 0.8366, 0.6276], ["Ga", 0.5031, 0.0041, 0.6293], ["Ga", 0.6671, 0.337, 0.6251], ["Ga", 0.8327, 0.6718, 0.627], ["Ga", 0.8384, 0.1704, 0.6288], ["N", 0.1704, 0.6678, 0.6141], ["N", 0.3353, 0.9994, 0.6145], ["N", 0.1661, 0.1655, 0.6141], ["N", 0.3338, 0.5022, 0.6154], ["N", 0.4998, 0.8363, 0.6146], ["N", 0.4964, 0.3308, 0.6133], ["N", 0.6622, 0.6674, 0.6135], ["N", 0.8342, 0.003, 0.6141], ["N", 0.6704, 0.1691, 0.6143], ["N", 0.8357, 0.5052, 0.6136], ["N", 0.0027, 0.8364, 0.6145], ["N", 0.0041, 0.3354, 0.6147], ["Ga", 0.1677, 0.667, 0.5707], ["Ga", 0.3338, 0.9999, 0.5707], ["Ga", 0.1663, 0.1664, 0.5705], ["Ga", 0.3332, 0.5007, 0.571], ["Ga", 0.4993, 0.8334, 0.5707], ["Ga", 0.4987, 0.3328, 0.5698], ["Ga", 0.6658, 0.6667, 0.57], ["Ga", 0.8336, 0.0006, 0.5705], ["Ga", 0.6672, 0.1662, 0.5703], ["Ga", 0.8344, 0.5012, 0.5699], ["Ga", 0.0011, 0.8344, 0.5706], ["Ga", 0.0007, 0.3336, 0.5707], ["N", 0.0, 0.5, 0.556], ["N", 0.1667, 0.8333, 0.556], ["N", 0.0, 0.0, 0.556], ["N", 0.1667, 0.3333, 0.556], ["N", 0.3333, 0.6667, 0.556], ["N", 0.3333, 0.1667, 0.556], ["N", 0.5, 0.5, 0.556], ["N", 0.6667, 0.8333, 0.556], ["N", 0.5, 0.0, 0.556], ["N", 0.6667, 0.3333, 0.556], ["N", 0.8333, 0.6667, 0.556], ["N", 0.8333, 0.1667, 0.556], ["Ga", 0.0, 0.5, 0.5121], ["Ga", 0.1667, 0.8333, 0.5121], ["Ga", 0.0, 0.0, 0.5121], ["Ga", 0.1667, 0.3333, 0.5121], ["Ga", 0.3333, 0.6667, 0.5121], ["Ga", 0.3333, 0.1667, 0.5121], ["Ga", 0.5, 0.5, 0.5121], ["Ga", 0.6667, 0.8333, 0.5121], ["Ga", 0.5, 0.0, 0.5121], ["Ga", 0.6667, 0.3333, 0.5121], ["Ga", 0.8333, 0.6667, 0.5121], ["Ga", 0.8333, 0.1667, 0.5121], ["N", 0.1667, 0.6667, 0.4978], ["N", 0.3333, 1.0, 0.4978], ["N", 0.1667, 0.1667, 0.4978], ["N", 0.3333, 0.5, 0.4978], ["N", 0.5, 0.8333, 0.4978], ["N", 0.5, 0.3333, 0.4978], ["N", 0.6667, 0.6667, 0.4978], ["N", 0.8333, 1.0, 0.4978], ["N", 0.6667, 0.1667, 0.4978], ["N", 0.8333, 0.5, 0.4978], ["N", 0.0, 0.8333, 0.4978], ["N", 1.0, 0.3333, 0.4978], ["Ga", 0.1667, 0.6667, 0.454], ["Ga", 0.3333, 1.0, 0.454], ["Ga", 0.1667, 0.1667, 0.454], ["Ga", 0.3333, 0.5, 0.454], ["Ga", 0.5, 0.8333, 0.454], ["Ga", 0.5, 0.3333, 0.454], ["Ga", 0.6667, 0.6667, 0.454], ["Ga", 0.8333, 1.0, 0.454], ["Ga", 0.6667, 0.1667, 0.454], ["Ga", 0.8333, 0.5, 0.454], ["Ga", 0.0, 0.8333, 0.454], ["Ga", 1.0, 0.3333, 0.454], ["N", 0.0, 0.5, 0.4396], ["N", 0.1667, 0.8333, 0.4396], ["N", 0.0, 0.0, 0.4396], ["N", 0.1667, 0.3333, 0.4396], ["N", 0.3333, 0.6667, 0.4396], ["N", 0.3333, 0.1667, 0.4396], ["N", 0.5, 0.5, 0.4396], ["N", 0.6667, 0.8333, 0.4396], ["N", 0.5, 0.0, 0.4396], ["N", 0.6667, 0.3333, 0.4396], ["N", 0.8333, 0.6667, 0.4396], ["N", 0.8333, 0.1667, 0.4396], ["Ga", 0.0, 0.5, 0.3958], ["Ga", 0.1667, 0.8333, 0.3958], ["Ga", 0.0, 0.0, 0.3958], ["Ga", 0.1667, 0.3333, 0.3958], ["Ga", 0.3333, 0.6667, 0.3958], ["Ga", 0.3333, 0.1667, 0.3958], ["Ga", 0.5, 0.5, 0.3958], ["Ga", 0.6667, 0.8333, 0.3958], ["Ga", 0.5, 0.0, 0.3958], ["Ga", 0.6667, 0.3333, 0.3958], ["Ga", 0.8333, 0.6667, 0.3958], ["Ga", 0.8333, 0.1667, 0.3958], ["N", 0.1667, 0.6667, 0.3814], ["N", 0.3333, 1.0, 0.3814], ["N", 0.1667, 0.1667, 0.3814], ["N", 0.3333, 0.5, 0.3814], ["N", 0.5, 0.8333, 0.3814], ["N", 0.5, 0.3333, 0.3814], ["N", 0.6667, 0.6667, 0.3814], ["N", 0.8333, 1.0, 0.3814], ["N", 0.6667, 0.1667, 0.3814], ["N", 0.8333, 0.5, 0.3814], ["N", 0.0, 0.8333, 0.3814], ["N", 1.0, 0.3333, 0.3814], ["H", 0.3333, 1.0, 0.3586], ["H", 0.1667, 0.1667, 0.3586], ["H", 0.3333, 0.5, 0.3586], ["H", 0.5, 0.8333, 0.3586], ["H", 0.6667, 0.6667, 0.3586], ["H", 0.6667, 0.1667, 0.3586], ["H", 0.8333, 0.5, 0.3586], ["H", 0.0, 0.8333, 0.3586], ["H", 1.0, 0.3333, 0.3586], ["Ga", 0.0059, 0.5043, 0.9999], ["Ga", 0.1695, 0.8363, 0.9991], ["Ga", 0.0001, 0.9993, 0.0013], ["Ga", 0.1687, 0.3314, 0.9997], ["Ga", 0.3381, 0.6715, 0.9996], ["Ga", 0.3357, 0.1684, 0.9996], ["Ga", 0.5032, 0.5045, 0.9976], ["Ga", 0.6722, 0.8345, 0.9998], ["Ga", 0.5069, 0.0047, 1.0], ["Ga", 0.6695, 0.3367, 0.0012], ["Ga", 0.8372, 0.6683, 0.0006], ["Ga", 0.8353, 0.1695, 0.0005], ["N", 0.1714, 0.6702, 0.0144], ["N", 0.338, 0.002, 0.0135], ["N", 0.1688, 0.1673, 0.0152], ["N", 0.3349, 0.5019, 0.0129], ["N", 0.5048, 0.8362, 0.014], ["N", 0.5017, 0.3378, 0.0135], ["N", 0.6684, 0.6672, 0.0146], ["N", 0.8338, 0.0024, 0.0146], ["N", 0.6695, 0.17, 0.0153], ["N", 0.8384, 0.5016, 0.0143], ["N", 0.0035, 0.8339, 0.0148], ["N", 0.0041, 0.3362, 0.0142], ["Ga", 0.1673, 0.6671, 0.0579], ["Ga", 0.3338, 0.0001, 0.0575], ["Ga", 0.1671, 0.1668, 0.0582], ["Ga", 0.3338, 0.5002, 0.0573], ["Ga", 0.5007, 0.8335, 0.0577], ["Ga", 0.4997, 0.3342, 0.0575], ["Ga", 0.6664, 0.6664, 0.0579], ["Ga", 0.833, 0.0001, 0.0581], ["Ga", 0.6669, 0.1667, 0.0584], ["Ga", 0.8343, 0.5001, 0.0581], ["Ga", 0.0008, 0.8332, 0.0581], ["Ga", 0.0007, 0.3337, 0.0579], ["N", 0.0, 0.5, 0.0725], ["N", 0.1667, 0.8333, 0.0725], ["N", 0.0, 0.0, 0.0725], ["N", 0.1667, 0.3333, 0.0725], ["N", 0.3333, 0.6667, 0.0725], ["N", 0.3333, 0.1667, 0.0725], ["N", 0.5, 0.5, 0.0725], ["N", 0.6667, 0.8333, 0.0725], ["N", 0.5, 0.0, 0.0725], ["N", 0.6667, 0.3333, 0.0725], ["N", 0.8333, 0.6667, 0.0725], ["N", 0.8333, 0.1667, 0.0725], ["Ga", 0.0, 0.5, 0.1164], ["Ga", 0.1667, 0.8333, 0.1164], ["Ga", 0.0, 0.0, 0.1164], ["Ga", 0.1667, 0.3333, 0.1164], ["Ga", 0.3333, 0.6667, 0.1164], ["Ga", 0.3333, 0.1667, 0.1164], ["Ga", 0.5, 0.5, 0.1164], ["Ga", 0.6667, 0.8333, 0.1164], ["Ga", 0.5, 0.0, 0.1164], ["Ga", 0.6667, 0.3333, 0.1164], ["Ga", 0.8333, 0.6667, 0.1164], ["Ga", 0.8333, 0.1667, 0.1164], ["N", 0.1667, 0.6667, 0.1307], ["N", 0.3333, 1.0, 0.1307], ["N", 0.1667, 0.1667, 0.1307], ["N", 0.3333, 0.5, 0.1307], ["N", 0.5, 0.8333, 0.1307], ["N", 0.5, 0.3333, 0.1307], ["N", 0.6667, 0.6667, 0.1307], ["N", 0.8333, 1.0, 0.1307], ["N", 0.6667, 0.1667, 0.1307], ["N", 0.8333, 0.5, 0.1307], ["N", 0.0, 0.8333, 0.1307], ["N", 1.0, 0.3333, 0.1307], ["Ga", 0.1667, 0.6667, 0.1745], ["Ga", 0.3333, 1.0, 0.1745], ["Ga", 0.1667, 0.1667, 0.1745], ["Ga", 0.3333, 0.5, 0.1745], ["Ga", 0.5, 0.8333, 0.1745], ["Ga", 0.5, 0.3333, 0.1745], ["Ga", 0.6667, 0.6667, 0.1745], ["Ga", 0.8333, 1.0, 0.1745], ["Ga", 0.6667, 0.1667, 0.1745], ["Ga", 0.8333, 0.5, 0.1745], ["Ga", 0.0, 0.8333, 0.1745], ["Ga", 1.0, 0.3333, 0.1745], ["N", 0.0, 0.5, 0.1889], ["N", 0.1667, 0.8333, 0.1889], ["N", 0.0, 0.0, 0.1889], ["N", 0.1667, 0.3333, 0.1889], ["N", 0.3333, 0.6667, 0.1889], ["N", 0.3333, 0.1667, 0.1889], ["N", 0.5, 0.5, 0.1889], ["N", 0.6667, 0.8333, 0.1889], ["N", 0.5, 0.0, 0.1889], ["N", 0.6667, 0.3333, 0.1889], ["N", 0.8333, 0.6667, 0.1889], ["N", 0.8333, 0.1667, 0.1889], ["Ga", 0.0, 0.5, 0.2327], ["Ga", 0.1667, 0.8333, 0.2327], ["Ga", 0.0, 0.0, 0.2327], ["Ga", 0.1667, 0.3333, 0.2327], ["Ga", 0.3333, 0.6667, 0.2327], ["Ga", 0.3333, 0.1667, 0.2327], ["Ga", 0.5, 0.5, 0.2327], ["Ga", 0.6667, 0.8333, 0.2327], ["Ga", 0.5, 0.0, 0.2327], ["Ga", 0.6667, 0.3333, 0.2327], ["Ga", 0.8333, 0.6667, 0.2327], ["Ga", 0.8333, 0.1667, 0.2327], ["N", 0.1667, 0.6667, 0.247], ["N", 0.3333, 1.0, 0.247], ["N", 0.1667, 0.1667, 0.247], ["N", 0.3333, 0.5, 0.247], ["N", 0.5, 0.8333, 0.247], ["N", 0.5, 0.3333, 0.247], ["N", 0.6667, 0.6667, 0.247], ["N", 0.8333, 1.0, 0.247], ["N", 0.6667, 0.1667, 0.247], ["N", 0.8333, 0.5, 0.247], ["N", 0.0, 0.8333, 0.247], ["N", 1.0, 0.3333, 0.247], ["H", 0.3333, 1.0, 0.2699], ["H", 0.1667, 0.1667, 0.2699], ["H", 0.3333, 0.5, 0.2699], ["H", 0.5, 0.8333, 0.2699], ["H", 0.6667, 0.6667, 0.2699], ["H", 0.6667, 0.1667, 0.2699], ["H", 0.8333, 0.5, 0.2699], ["H", 0.0, 0.8333, 0.2699], ["H", 1.0, 0.3333, 0.2699], ["Zr", 0.1643, 0.3117, 0.8675], ["O", 0.8006, 0.6843, 0.6671], ["O", 0.8267, 0.6596, 0.8941], ["Zr", 0.2772, 0.9744, 0.7018], ["O", 0.7844, 0.6874, 0.7211], ["O", 0.1026, 0.9303, 0.7223], ["Zr", 0.44, 0.5888, 0.8278], ["Zr", 0.0332, 0.2619, 0.7042], ["O", 0.5296, 0.315, 0.8581], ["Zr", 0.3423, 0.3024, 0.6981], ["O", 0.8725, 0.896, 0.9054], ["O", 0.2551, 0.4014, 0.8159], ["O", 0.8193, 0.6567, 0.9602], ["O", 0.5797, 0.4875, 0.9053], ["O", 0.1525, 0.4587, 0.7156], ["O", 0.8756, 0.283, 0.7299], ["O", 0.7245, 0.5163, 0.7689], ["O", 0.1051, 0.7321, 0.8905], ["O", 0.9506, 0.4371, 0.7936], ["O", 0.511, 0.4431, 0.7262], ["Zr", 0.1844, 0.6891, 0.9321], ["O", 0.0504, 0.1384, 0.7934], ["O", 0.67, 0.3468, 0.6665], ["O", 0.5046, 0.5275, 0.9563], ["O", 0.1809, 0.8266, 0.6701], ["Zr", 0.5413, 0.3118, 0.7567], ["Zr", 0.6986, 0.2114, 0.6932], ["Zr", 0.0591, 0.0297, 0.7538], ["O", 0.5487, 0.0176, 0.9587], ["Zr", 0.7051, 0.6764, 0.9311], ["O", 0.6187, 0.0423, 0.7232], ["Zr", 0.0036, 0.3416, 0.9334], ["O", 0.6696, 0.8224, 0.958], ["O", 0.7112, 0.3779, 0.7202], ["Nb", 0.8363, 0.0233, 0.8853], ["O", 0.3545, 0.4887, 0.8691], ["Nb", 0.0002, 0.8291, 0.8844], ["O", 0.9679, 0.1301, 0.8512], ["Nb", 0.6698, 0.1994, 0.9332], ["O", 0.3538, 0.7017, 0.9575], ["O", 0.3293, 0.8311, 0.7177], ["Nb", 0.9863, 0.5007, 0.8332], ["O", 0.3545, 0.6896, 0.6727], ["Zr", 0.5299, 0.851, 0.9324], ["O", 0.0375, 0.5154, 0.958], ["Zr", 0.3836, 0.4936, 0.9179], ["Zr", 0.8698, 0.4595, 0.7543], ["O", 0.2903, 0.2823, 0.9024], ["O", 0.6319, 0.8, 0.7275], ["O", 0.8299, 0.317, 0.9104], ["O", 0.3154, 0.1425, 0.6701], ["Zr", 0.6976, 0.6922, 0.7621], ["Zr", 0.7513, 0.1116, 0.7573], ["O", 0.5356, 0.6956, 0.9091], ["Zr", 0.154, 0.6272, 0.6992], ["O", 0.2417, 0.1841, 0.8457], ["O", 0.3614, 0.8091, 0.9043], ["Nb", 0.2559, 0.2312, 0.8052], ["Zr", 0.1498, 0.1278, 0.9369], ["O", 0.517, 0.159, 0.9081], ["O", 0.0164, 0.5154, 0.6687], ["O", 0.1558, 0.3105, 0.9577], ["O", 0.3127, 0.1616, 0.9593], ["O", 0.8799, 0.8606, 0.778], ["O", 0.3437, 0.992, 0.8556], ["O", 0.9763, 0.8673, 0.8465], ["O", 0.6725, 0.2363, 0.7695], ["O", 0.9951, 0.9976, 0.961], ["O", 0.1829, 0.3109, 0.6705], ["O", 0.6242, 0.6011, 0.8432], ["O", 0.24, 0.0926, 0.7764], ["O", 0.8261, 0.4904, 0.8496], ["O", 0.4154, 0.1754, 0.7228], ["O", 0.6647, 0.8525, 0.6696], ["O", 0.1555, 0.005, 0.8999], ["O", 0.6903, 0.026, 0.9071], ["O", 0.1269, 0.6823, 0.832], ["Zr", 0.3714, 0.1525, 0.8806], ["O", 0.8522, 0.1991, 0.6715], ["O", 0.5265, 0.0235, 0.6716], ["Zr", 0.6765, 0.5139, 0.6937], ["O", 0.7521, 0.0149, 0.7938], ["O", 0.4079, 0.7413, 0.8378], ["O", 0.1692, 0.8175, 0.9582], ["Nb", 0.6658, 0.4962, 0.8677], ["Zr", 0.511, 0.8461, 0.6999], ["O", 0.5397, 0.6488, 0.7877], ["O", 0.6624, 0.3194, 0.96], ["O", 0.192, 0.4938, 0.9129], ["Zr", 0.8793, 0.978, 0.8179], ["O", 0.4438, 0.3368, 0.7921], ["O", 0.4952, 0.465, 0.6696], ["O", 0.1739, 0.2204, 0.7267], ["O", 0.0147, 0.6081, 0.7316], ["O", 0.0166, 0.1947, 0.9046], ["Zr", 0.8205, 0.862, 0.6963], ["O", 0.9708, 0.9959, 0.67], ["Zr", 0.294, 0.7995, 0.8612], ["O", 0.8997, 0.0504, 0.7286], ["O", 0.7394, 0.9098, 0.8534], ["O", 0.839, 0.2, 0.9596], ["O", 0.0508, 0.408, 0.8562]]}, "structure_after_r2scan": {"lattice_angstrom": [[9.567, 5.524, 0.0], [-9.567, 5.524, 0.0], [0.0, 0.0, 44.643]], "sites_fractional": [["Ga", 0.0004, 0.5014, 0.6282], ["Ga", 0.1658, 0.8297, 0.629], ["Ga", 0.9983, 0.9998, 0.6297], ["Ga", 0.1681, 0.3308, 0.6295], ["Ga", 0.3341, 0.6678, 0.6306], ["Ga", 0.3293, 0.1611, 0.6283], ["Ga", 0.4975, 0.4963, 0.6282], ["Ga", 0.665, 0.8348, 0.6277], ["Ga", 0.501, 0.002, 0.6293], ["Ga", 0.6658, 0.3351, 0.6251], ["Ga", 0.8314, 0.6699, 0.6271], ["Ga", 0.8368, 0.1688, 0.6289], ["N", 0.1691, 0.6663, 0.6141], ["N", 0.3337, 0.9978, 0.6145], ["N", 0.1648, 0.164, 0.6142], ["N", 0.3324, 0.5003, 0.6154], ["N", 0.4983, 0.8347, 0.6147], ["N", 0.495, 0.3292, 0.6133], ["N", 0.6609, 0.6659, 0.6136], ["N", 0.8325, 0.0013, 0.6142], ["N", 0.669, 0.1671, 0.6143], ["N", 0.8343, 0.5035, 0.6135], ["N", 0.0013, 0.8348, 0.6145], ["N", 0.0027, 0.3338, 0.6147], ["Ga", 0.1676, 0.667, 0.5707], ["Ga", 0.3335, 0.9996, 0.5707], ["Ga", 0.1661, 0.1662, 0.5706], ["Ga", 0.3329, 0.5004, 0.5711], ["Ga", 0.4992, 0.8333, 0.5708], ["Ga", 0.4986, 0.3326, 0.5699], ["Ga", 0.6655, 0.6665, 0.5701], ["Ga", 0.8336, 0.0005, 0.5705], ["Ga", 0.667, 0.1658, 0.5703], ["Ga", 0.8344, 0.5012, 0.5699], ["Ga", 0.0008, 0.8342, 0.5707], ["Ga", 0.0007, 0.3334, 0.5708], ["N", 0.0, 0.5, 0.556], ["N", 0.1667, 0.8333, 0.556], ["N", 0.0, 0.0, 0.556], ["N", 0.1667, 0.3333, 0.556], ["N", 0.3333, 0.6667, 0.556], ["N", 0.3333, 0.1667, 0.556], ["N", 0.5, 0.5, 0.556], ["N", 0.6667, 0.8333, 0.556], ["N", 0.5, 0.0, 0.556], ["N", 0.6667, 0.3333, 0.556], ["N", 0.8333, 0.6667, 0.556], ["N", 0.8333, 0.1667, 0.556], ["Ga", 0.0, 0.5, 0.5121], ["Ga", 0.1667, 0.8333, 0.5121], ["Ga", 0.0, 0.0, 0.5121], ["Ga", 0.1667, 0.3333, 0.5121], ["Ga", 0.3333, 0.6667, 0.5121], ["Ga", 0.3333, 0.1667, 0.5121], ["Ga", 0.5, 0.5, 0.5121], ["Ga", 0.6667, 0.8333, 0.5121], ["Ga", 0.5, 0.0, 0.5121], ["Ga", 0.6667, 0.3333, 0.5121], ["Ga", 0.8333, 0.6667, 0.5121], ["Ga", 0.8333, 0.1667, 0.5121], ["N", 0.1667, 0.6667, 0.4978], ["N", 0.3333, 1.0, 0.4978], ["N", 0.1667, 0.1667, 0.4978], ["N", 0.3333, 0.5, 0.4978], ["N", 0.5, 0.8333, 0.4978], ["N", 0.5, 0.3333, 0.4978], ["N", 0.6667, 0.6667, 0.4978], ["N", 0.8333, 1.0, 0.4978], ["N", 0.6667, 0.1667, 0.4978], ["N", 0.8333, 0.5, 0.4978], ["N", 0.0, 0.8333, 0.4978], ["N", 1.0, 0.3333, 0.4978], ["Ga", 0.1667, 0.6667, 0.454], ["Ga", 0.3333, 1.0, 0.454], ["Ga", 0.1667, 0.1667, 0.454], ["Ga", 0.3333, 0.5, 0.454], ["Ga", 0.5, 0.8333, 0.454], ["Ga", 0.5, 0.3333, 0.454], ["Ga", 0.6667, 0.6667, 0.454], ["Ga", 0.8333, 1.0, 0.454], ["Ga", 0.6667, 0.1667, 0.454], ["Ga", 0.8333, 0.5, 0.454], ["Ga", 0.0, 0.8333, 0.454], ["Ga", 1.0, 0.3333, 0.454], ["N", 0.0, 0.5, 0.4396], ["N", 0.1667, 0.8333, 0.4396], ["N", 0.0, 0.0, 0.4396], ["N", 0.1667, 0.3333, 0.4396], ["N", 0.3333, 0.6667, 0.4396], ["N", 0.3333, 0.1667, 0.4396], ["N", 0.5, 0.5, 0.4396], ["N", 0.6667, 0.8333, 0.4396], ["N", 0.5, 0.0, 0.4396], ["N", 0.6667, 0.3333, 0.4396], ["N", 0.8333, 0.6667, 0.4396], ["N", 0.8333, 0.1667, 0.4396], ["Ga", 0.0, 0.5, 0.3958], ["Ga", 0.1667, 0.8333, 0.3958], ["Ga", 0.0, 0.0, 0.3958], ["Ga", 0.1667, 0.3333, 0.3958], ["Ga", 0.3333, 0.6667, 0.3958], ["Ga", 0.3333, 0.1667, 0.3958], ["Ga", 0.5, 0.5, 0.3958], ["Ga", 0.6667, 0.8333, 0.3958], ["Ga", 0.5, 0.0, 0.3958], ["Ga", 0.6667, 0.3333, 0.3958], ["Ga", 0.8333, 0.6667, 0.3958], ["Ga", 0.8333, 0.1667, 0.3958], ["N", 0.1667, 0.6667, 0.3814], ["N", 0.3333, 1.0, 0.3814], ["N", 0.1667, 0.1667, 0.3814], ["N", 0.3333, 0.5, 0.3814], ["N", 0.5, 0.8333, 0.3814], ["N", 0.5, 0.3333, 0.3814], ["N", 0.6667, 0.6667, 0.3814], ["N", 0.8333, 1.0, 0.3814], ["N", 0.6667, 0.1667, 0.3814], ["N", 0.8333, 0.5, 0.3814], ["N", 0.0, 0.8333, 0.3814], ["N", 1.0, 0.3333, 0.3814], ["H", 0.3333, 1.0, 0.3586], ["H", 0.1667, 0.1667, 0.3586], ["H", 0.3333, 0.5, 0.3586], ["H", 0.5, 0.8333, 0.3586], ["H", 0.6667, 0.6667, 0.3586], ["H", 0.6667, 0.1667, 0.3586], ["H", 0.8333, 0.5, 0.3586], ["H", 0.0, 0.8333, 0.3586], ["H", 1.0, 0.3333, 0.3586], ["Ga", 0.0033, 0.502, 0.0001], ["Ga", 0.1668, 0.8341, 0.9992], ["Ga", 0.9977, 0.9975, 0.0016], ["Ga", 0.1661, 0.3291, 0.9996], ["Ga", 0.3352, 0.6696, 0.9999], ["Ga", 0.3327, 0.166, 0.9994], ["Ga", 0.5003, 0.5023, 0.9979], ["Ga", 0.6697, 0.8323, 0.9996], ["Ga", 0.5048, 0.0025, 0.0002], ["Ga", 0.6666, 0.3344, 0.0013], ["Ga", 0.8343, 0.6664, 0.0004], ["Ga", 0.8326, 0.1674, 0.0006], ["N", 0.1688, 0.6681, 0.0144], ["N", 0.336, 0.0, 0.0134], ["N", 0.1666, 0.1657, 0.0152], ["N", 0.3323, 0.5, 0.0129], ["N", 0.5029, 0.8343, 0.014], ["N", 0.4992, 0.3355, 0.0134], ["N", 0.666, 0.6653, 0.0145], ["N", 0.8312, 0.0005, 0.0145], ["N", 0.6674, 0.1684, 0.0153], ["N", 0.836, 0.4996, 0.0141], ["N", 0.001, 0.8318, 0.0147], ["N", 0.002, 0.3343, 0.0141], ["Ga", 0.1671, 0.6671, 0.0579], ["Ga", 0.3336, 1.0, 0.0576], ["Ga", 0.1668, 0.1669, 0.0583], ["Ga", 0.3333, 0.4999, 0.0573], ["Ga", 0.5006, 0.8336, 0.0578], ["Ga", 0.4994, 0.334, 0.0576], ["Ga", 0.6662, 0.6663, 0.0579], ["Ga", 0.8327, 0.9999, 0.0581], ["Ga", 0.6667, 0.1667, 0.0585], ["Ga", 0.8341, 0.5002, 0.058], ["Ga", 0.0004, 0.833, 0.0582], ["Ga", 0.0006, 0.3336, 0.0579], ["N", 0.0, 0.5, 0.0725], ["N", 0.1667, 0.8333, 0.0725], ["N", 0.0, 0.0, 0.0725], ["N", 0.1667, 0.3333, 0.0725], ["N", 0.3333, 0.6667, 0.0725], ["N", 0.3333, 0.1667, 0.0725], ["N", 0.5, 0.5, 0.0725], ["N", 0.6667, 0.8333, 0.0725], ["N", 0.5, 0.0, 0.0725], ["N", 0.6667, 0.3333, 0.0725], ["N", 0.8333, 0.6667, 0.0725], ["N", 0.8333, 0.1667, 0.0725], ["Ga", 0.0, 0.5, 0.1164], ["Ga", 0.1667, 0.8333, 0.1164], ["Ga", 0.0, 0.0, 0.1164], ["Ga", 0.1667, 0.3333, 0.1164], ["Ga", 0.3333, 0.6667, 0.1164], ["Ga", 0.3333, 0.1667, 0.1164], ["Ga", 0.5, 0.5, 0.1164], ["Ga", 0.6667, 0.8333, 0.1164], ["Ga", 0.5, 0.0, 0.1164], ["Ga", 0.6667, 0.3333, 0.1164], ["Ga", 0.8333, 0.6667, 0.1164], ["Ga", 0.8333, 0.1667, 0.1164], ["N", 0.1667, 0.6667, 0.1307], ["N", 0.3333, 1.0, 0.1307], ["N", 0.1667, 0.1667, 0.1307], ["N", 0.3333, 0.5, 0.1307], ["N", 0.5, 0.8333, 0.1307], ["N", 0.5, 0.3333, 0.1307], ["N", 0.6667, 0.6667, 0.1307], ["N", 0.8333, 1.0, 0.1307], ["N", 0.6667, 0.1667, 0.1307], ["N", 0.8333, 0.5, 0.1307], ["N", 0.0, 0.8333, 0.1307], ["N", 1.0, 0.3333, 0.1307], ["Ga", 0.1667, 0.6667, 0.1745], ["Ga", 0.3333, 1.0, 0.1745], ["Ga", 0.1667, 0.1667, 0.1745], ["Ga", 0.3333, 0.5, 0.1745], ["Ga", 0.5, 0.8333, 0.1745], ["Ga", 0.5, 0.3333, 0.1745], ["Ga", 0.6667, 0.6667, 0.1745], ["Ga", 0.8333, 1.0, 0.1745], ["Ga", 0.6667, 0.1667, 0.1745], ["Ga", 0.8333, 0.5, 0.1745], ["Ga", 0.0, 0.8333, 0.1745], ["Ga", 1.0, 0.3333, 0.1745], ["N", 0.0, 0.5, 0.1889], ["N", 0.1667, 0.8333, 0.1889], ["N", 0.0, 0.0, 0.1889], ["N", 0.1667, 0.3333, 0.1889], ["N", 0.3333, 0.6667, 0.1889], ["N", 0.3333, 0.1667, 0.1889], ["N", 0.5, 0.5, 0.1889], ["N", 0.6667, 0.8333, 0.1889], ["N", 0.5, 0.0, 0.1889], ["N", 0.6667, 0.3333, 0.1889], ["N", 0.8333, 0.6667, 0.1889], ["N", 0.8333, 0.1667, 0.1889], ["Ga", 0.0, 0.5, 0.2327], ["Ga", 0.1667, 0.8333, 0.2327], ["Ga", 0.0, 0.0, 0.2327], ["Ga", 0.1667, 0.3333, 0.2327], ["Ga", 0.3333, 0.6667, 0.2327], ["Ga", 0.3333, 0.1667, 0.2327], ["Ga", 0.5, 0.5, 0.2327], ["Ga", 0.6667, 0.8333, 0.2327], ["Ga", 0.5, 0.0, 0.2327], ["Ga", 0.6667, 0.3333, 0.2327], ["Ga", 0.8333, 0.6667, 0.2327], ["Ga", 0.8333, 0.1667, 0.2327], ["N", 0.1667, 0.6667, 0.247], ["N", 0.3333, 1.0, 0.247], ["N", 0.1667, 0.1667, 0.247], ["N", 0.3333, 0.5, 0.247], ["N", 0.5, 0.8333, 0.247], ["N", 0.5, 0.3333, 0.247], ["N", 0.6667, 0.6667, 0.247], ["N", 0.8333, 1.0, 0.247], ["N", 0.6667, 0.1667, 0.247], ["N", 0.8333, 0.5, 0.247], ["N", 0.0, 0.8333, 0.247], ["N", 1.0, 0.3333, 0.247], ["H", 0.3333, 1.0, 0.2699], ["H", 0.1667, 0.1667, 0.2699], ["H", 0.3333, 0.5, 0.2699], ["H", 0.5, 0.8333, 0.2699], ["H", 0.6667, 0.6667, 0.2699], ["H", 0.6667, 0.1667, 0.2699], ["H", 0.8333, 0.5, 0.2699], ["H", 0.0, 0.8333, 0.2699], ["H", 1.0, 0.3333, 0.2699], ["Zr", 0.1565, 0.3039, 0.867], ["O", 0.7976, 0.6787, 0.6671], ["O", 0.8174, 0.6528, 0.8938], ["Zr", 0.2735, 0.9689, 0.7018], ["O", 0.7771, 0.6803, 0.7209], ["O", 0.0979, 0.923, 0.7223], ["Zr", 0.4285, 0.577, 0.8273], ["Zr", 0.0271, 0.255, 0.7042], ["O", 0.5215, 0.3061, 0.8582], ["Zr", 0.3364, 0.2963, 0.6982], ["O", 0.8653, 0.8902, 0.9055], ["O", 0.2428, 0.3885, 0.816], ["O", 0.8127, 0.652, 0.9601], ["O", 0.5705, 0.4797, 0.9052], ["O", 0.1452, 0.4518, 0.7157], ["O", 0.8687, 0.2749, 0.73], ["O", 0.7171, 0.5075, 0.7686], ["O", 0.0971, 0.7249, 0.8909], ["O", 0.9426, 0.4311, 0.7934], ["O", 0.5057, 0.436, 0.726], ["Zr", 0.177, 0.6839, 0.9324], ["O", 0.0425, 0.1288, 0.7932], ["O", 0.6679, 0.3423, 0.6663], ["O", 0.4966, 0.5193, 0.9565], ["O", 0.1771, 0.8232, 0.67], ["Zr", 0.5347, 0.3038, 0.757], ["Zr", 0.6927, 0.2051, 0.6931], ["Zr", 0.0509, 0.0195, 0.7537], ["O", 0.5455, 0.0126, 0.9588], ["Zr", 0.6957, 0.6679, 0.9311], ["O", 0.6127, 0.0346, 0.7229], ["Zr", 0.9978, 0.3359, 0.9333], ["O", 0.6621, 0.8153, 0.9579], ["O", 0.7042, 0.37, 0.72], ["Nb", 0.8293, 0.0169, 0.8853], ["O", 0.3455, 0.4802, 0.8688], ["Nb", 0.9918, 0.8213, 0.8841], ["O", 0.9591, 0.1229, 0.8509], ["Nb", 0.6638, 0.1926, 0.9334], ["O", 0.3474, 0.6984, 0.9579], ["O", 0.3236, 0.8243, 0.7177], ["Nb", 0.9774, 0.4929, 0.8331], ["O", 0.3485, 0.6843, 0.6724], ["Zr", 0.5219, 0.8439, 0.9325], ["O", 0.0325, 0.5098, 0.9581], ["Zr", 0.3748, 0.484, 0.9182], ["Zr", 0.8642, 0.4529, 0.754], ["O", 0.2821, 0.2744, 0.9022], ["O", 0.6231, 0.7912, 0.7277], ["O", 0.8239, 0.3106, 0.9106], ["O", 0.3123, 0.1389, 0.67], ["Zr", 0.6878, 0.6835, 0.7617], ["Zr", 0.7434, 0.1027, 0.7574], ["O", 0.5258, 0.6865, 0.9097], ["Zr", 0.1483, 0.6211, 0.6993], ["O", 0.2331, 0.1734, 0.8457], ["O", 0.3538, 0.8014, 0.9042], ["Nb", 0.2467, 0.2199, 0.8051], ["Zr", 0.1412, 0.1202, 0.9369], ["O", 0.5094, 0.1504, 0.9086], ["O", 0.0113, 0.512, 0.6686], ["O", 0.1515, 0.3063, 0.9575], ["O", 0.3039, 0.1538, 0.9592], ["O", 0.8698, 0.8512, 0.778], ["O", 0.3363, 0.9837, 0.8561], ["O", 0.9692, 0.86, 0.8463], ["O", 0.6642, 0.2269, 0.7693], ["O", 0.988, 0.9923, 0.9612], ["O", 0.1784, 0.3065, 0.6707], ["O", 0.6139, 0.5917, 0.843], ["O", 0.2304, 0.081, 0.7765], ["O", 0.8175, 0.4816, 0.8498], ["O", 0.4083, 0.1681, 0.7231], ["O", 0.6606, 0.8478, 0.6697], ["O", 0.1455, 0.9968, 0.9], ["O", 0.6836, 0.0185, 0.9075], ["O", 0.1155, 0.6753, 0.8324], ["Zr", 0.3642, 0.1446, 0.881], ["O", 0.8469, 0.1935, 0.6716], ["O", 0.5211, 0.0195, 0.6716], ["Zr", 0.6717, 0.5075, 0.6934], ["O", 0.7445, 0.0089, 0.7941], ["O", 0.3967, 0.7299, 0.8373], ["O", 0.1631, 0.8131, 0.9583], ["Nb", 0.6568, 0.488, 0.8676], ["Zr", 0.5051, 0.8393, 0.6999], ["O", 0.5296, 0.6374, 0.7874], ["O", 0.6567, 0.3127, 0.9601], ["O", 0.1856, 0.4874, 0.913], ["Zr", 0.871, 0.97, 0.818], ["O", 0.4341, 0.3278, 0.792], ["O", 0.4917, 0.4605, 0.6695], ["O", 0.167, 0.2129, 0.7266], ["O", 0.0093, 0.6025, 0.7314], ["O", 0.009, 0.1868, 0.9046], ["Zr", 0.816, 0.8558, 0.696], ["O", 0.9665, 0.9914, 0.6701], ["Zr", 0.2859, 0.7909, 0.861], ["O", 0.8923, 0.0414, 0.7284], ["O", 0.7326, 0.9016, 0.8535], ["O", 0.8351, 0.1949, 0.9597], ["O", 0.0442, 0.4026, 0.8562]]}, "definitions": "The barrier for holes is the channel's valence edge less the insulator's, and that for electrons is the insulator's conduction edge less the channel's. By our own rule, the glass's valence edge passes over one filled level for every 20 anions, which in oxides usually puts it 0.2 to 0.7 eV under the highest, and with nitrogen can put it further. Its conduction edge passes over up to as many empty levels that are spread over fewer than ten atoms.", "run_times": ["r²SCAN and HSE06 on the channel's crystal (4 atoms): 11 s on 16 vCPUs (Intel Xeon).", "melt, quench and vibrations of the glass with PET-MAD, 6 runs (93 atoms): 754 to 887 s each on 4 vCPUs (Intel Xeon).", "r²SCAN relaxation of the glass in the DFT code, 6 runs (93 atoms): 118 to 529 s each on 16 vCPUs (AMD EPYC, Intel Xeon).", "levels of the glass in the DFT code, once with HSE06 and twice with dielectric-dependent PBE0, 6 runs (93 atoms): 171 to 803 s each on 16 vCPUs (AMD EPYC, Intel Xeon).", "melt and quench of the insulator on the channel with PET-MAD, 10 runs (270 atoms): 630 to 1,645 s each on 16 vCPUs (AMD EPYC, Intel Xeon).", "r²SCAN relaxation of the stack in the DFT code, 10 runs (360 atoms): 341 to 605 s each on 16 vCPUs (AMD EPYC, Intel Xeon)."]}